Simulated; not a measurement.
{"formula": "Ba3Al10TiO20", "space_group": "C2/m", "property": "infrared spectrum", "method": {"name": "r²SCAN, from the harmonic vibrations at Γ and the Born charges", "program": "dft", "known_error": "In our tests of r²SCAN on 200 measured infrared and Raman lines of 41 crystals, half of the frequencies were within 1.6% and nine in ten within 7%, soft ones worst, but no intensity was compared with a measurement."}, "notes": ["By symmetry, the optical modes are 25Ag + 23Bg, seen in Raman spectra alone; and 23Au + 28Bu, seen in infrared spectra alone.", "Only a few kinds of bond are examined in naming a mode's motion, so it may also stretch others.", "The lines are at their harmonic, transverse frequencies. Stability away from Γ wasn't calculated. Intensities are areas, averaged over directions and for a mole of the formula as it's written. A relative one has the largest as 100, and is null where symmetry forbids the line. Brackets give the direction of the field that is absorbed. Only the main shares of the kinetic energy are given.", "The remaining notes are on the crystal's structure and ground state.", "In a wide-gap oxide of Ti, V, Nb, Ta, Mo or W, the gap in r²SCAN is typically 0 to 15% below the measured edge of absorption, by our tests."], "structure": {"cell": {"a": 15.604, "b": 11.39, "c": 4.982, "beta": 107.88}, "sites": [["Ba", "2a", 0, 0, 0], ["Ba", "4i", 0.2785, 0, 0.2514], ["Al", "4h", 0, 0.3637, 0.5], ["Al", "8j", 0.1366, 0.2863, 0.1637], ["Al", "8j", 0.1466, 0.1396, 0.6589], ["Ti", "2b", 0, 0.5, 0], ["O", "4i", 0.1061, 0, 0.5339], ["O", "4i", 0.4372, 0, 0.6066], ["O", "8j", 0.071, 0.3769, 0.8875], ["O", "8j", 0.0849, 0.2552, 0.4328], ["O", "8j", 0.1387, 0.1509, 0.0015], ["O", "8j", 0.2392, 0.3563, 0.3111]], "relaxed_in": "r²SCAN", "starting_structure": "a calculated one from the Materials Project"}, "values": {"infrared_active_lines": 51, "strongest_line_cm-1": 611, "its_intensity_km_per_mol": 3506, "total_intensity_km_per_mol": 25861, "highest_polar_longitudinal_frequency_cm-1": 986, "lines": [{"frequency_cm-1": 68, "symmetry": "Au (∥ b)", "relative_intensity": 0, "raman_active": false, "kinetic_energy": "Ba 87%"}, {"frequency_cm-1": 74, "symmetry": "Ag", "relative_intensity": null, "raman_active": true, "kinetic_energy": "Ba 98%"}, {"frequency_cm-1": 81, "symmetry": "Bg", "relative_intensity": null, "raman_active": true, "kinetic_energy": "Ba 87%"}, {"frequency_cm-1": 81, "symmetry": "Bu (⊥ b)", "relative_intensity": 3, "raman_active": false, "kinetic_energy": "Ba 90%"}, {"frequency_cm-1": 89, "symmetry": "Bu (⊥ b)", "relative_intensity": 7, "raman_active": false, "kinetic_energy": "Ba 66%, O 21%"}, {"frequency_cm-1": 105, "symmetry": "Au (∥ b)", "relative_intensity": 8, "raman_active": false, "kinetic_energy": "Ba 56%, O 28%"}, {"frequency_cm-1": 109, "symmetry": "Bu (⊥ b)", "relative_intensity": 0, "raman_active": false, "kinetic_energy": "Ba 63%, O 20%"}, {"frequency_cm-1": 121, "symmetry": "Ag", "relative_intensity": null, "raman_active": true, "kinetic_energy": "Ba 93%"}, {"frequency_cm-1": 135, "symmetry": "Bu (⊥ b)", "relative_intensity": 7, "raman_active": false, "kinetic_energy": "Ba 40%, O 37%, Al 19%"}, {"frequency_cm-1": 148, "symmetry": "Au (∥ b)", "relative_intensity": 1, "raman_active": false, "kinetic_energy": "O 63%, Al 23%"}, {"frequency_cm-1": 154, "symmetry": "Ag", "relative_intensity": null, "raman_active": true, "kinetic_energy": "O 65%, Al 34%"}, {"frequency_cm-1": 157, "symmetry": "Bu (⊥ b)", "relative_intensity": 7, "raman_active": false, "kinetic_energy": "O 48%, Ba 33%"}, {"frequency_cm-1": 162, "symmetry": "Au (∥ b)", "relative_intensity": 1, "raman_active": false, "kinetic_energy": "O 48%, Al 41%"}, {"frequency_cm-1": 170, "symmetry": "Bg", "relative_intensity": null, "raman_active": true, "kinetic_energy": "O 63%, Al 32%"}, {"frequency_cm-1": 174, "symmetry": "Bg", "relative_intensity": null, "raman_active": true, "kinetic_energy": "O 77%, Al 20%"}, {"frequency_cm-1": 185, "symmetry": "Ag", "relative_intensity": null, "raman_active": true, "kinetic_energy": "O 83%, Al 16%"}, {"frequency_cm-1": 191, "symmetry": "Bu (⊥ b)", "relative_intensity": 0, "raman_active": false, "kinetic_energy": "O 57%, Al 22%"}, {"frequency_cm-1": 198, "symmetry": "Bg", "relative_intensity": null, "raman_active": true, "kinetic_energy": "O 70%, Al 28%"}, {"frequency_cm-1": 204, "symmetry": "Bu (⊥ b)", "relative_intensity": 3, "raman_active": false, "kinetic_energy": "Ti 46%, O 28%, Al 22%"}, {"frequency_cm-1": 209, "symmetry": "Au (∥ b)", "relative_intensity": 3, "raman_active": false, "kinetic_energy": "O 70%, Al 25%"}, {"frequency_cm-1": 218, "symmetry": "Bg", "relative_intensity": null, "raman_active": true, "kinetic_energy": "O 53%, Al 46%"}, {"frequency_cm-1": 221, "symmetry": "Ag", "relative_intensity": null, "raman_active": true, "kinetic_energy": "O 54%, Al 42%"}, {"frequency_cm-1": 227, "symmetry": "Bg", "relative_intensity": null, "raman_active": true, "kinetic_energy": "O 63%, Al 36%"}, {"frequency_cm-1": 236, "symmetry": "Bu (⊥ b)", "relative_intensity": 1, "raman_active": false, "kinetic_energy": "O 83%"}, {"frequency_cm-1": 244, "symmetry": "Ag", "relative_intensity": null, "raman_active": true, "kinetic_energy": "O 72%, Al 28%"}, {"frequency_cm-1": 257, "symmetry": "Au (∥ b)", "relative_intensity": 0, "raman_active": false, "kinetic_energy": "O 82%, Al 15%"}, {"frequency_cm-1": 271, "symmetry": "Bu (⊥ b)", "relative_intensity": 19, "raman_active": false, "kinetic_energy": "O 83%"}, {"frequency_cm-1": 273, "symmetry": "Ag", "relative_intensity": null, "raman_active": true, "kinetic_energy": "O 65%, Al 34%"}, {"frequency_cm-1": 275, "symmetry": "Bu (⊥ b)", "relative_intensity": 32, "raman_active": false, "kinetic_energy": "O 47%, Ti 28%, Al 25%"}, {"frequency_cm-1": 279, "symmetry": "Bg", "relative_intensity": null, "raman_active": true, "kinetic_energy": "O 53%, Al 47%"}, {"frequency_cm-1": 280, "symmetry": "Bg", "relative_intensity": null, "raman_active": true, "kinetic_energy": "O 52%, Al 48%"}, {"frequency_cm-1": 280, "symmetry": "Au (∥ b)", "relative_intensity": 0, "raman_active": false, "kinetic_energy": "O 37%, Ti 36%, Al 27%"}, {"frequency_cm-1": 289, "symmetry": "Bu (⊥ b)", "relative_intensity": 1, "raman_active": false, "kinetic_energy": "O 87%"}, {"frequency_cm-1": 299, "symmetry": "Ag", "relative_intensity": null, "raman_active": true, "kinetic_energy": "O 75%, Al 24%"}, {"frequency_cm-1": 306, "symmetry": "Au (∥ b)", "relative_intensity": 6, "raman_active": false, "kinetic_energy": "O 53%, Al 47%"}, {"frequency_cm-1": 306, "symmetry": "Bu (⊥ b)", "relative_intensity": 4, "raman_active": false, "kinetic_energy": "O 60%, Al 36%"}, {"frequency_cm-1": 319, "symmetry": "Bg", "relative_intensity": null, "raman_active": true, "kinetic_energy": "O 54%, Al 46%"}, {"frequency_cm-1": 325, "symmetry": "Au (∥ b)", "relative_intensity": 11, "raman_active": false, "kinetic_energy": "O 61%, Al 38%"}, {"frequency_cm-1": 337, "symmetry": "Bg", "relative_intensity": null, "raman_active": true, "kinetic_energy": "O 75%, Al 25%"}, {"frequency_cm-1": 341, "symmetry": "Bu (⊥ b)", "relative_intensity": 14, "raman_active": false, "kinetic_energy": "O 71%, Al 27%"}, {"frequency_cm-1": 349, "symmetry": "Ag", "relative_intensity": null, "raman_active": true, "kinetic_energy": "O 53%, Al 47%"}, {"frequency_cm-1": 350, "symmetry": "Au (∥ b)", "relative_intensity": 7, "raman_active": false, "kinetic_energy": "O 65%, Al 33%"}, {"frequency_cm-1": 364, "symmetry": "Ag", "relative_intensity": null, "raman_active": true, "kinetic_energy": "O 81%, Al 19%"}, {"frequency_cm-1": 365, "symmetry": "Bu (⊥ b)", "relative_intensity": 25, "raman_active": false, "kinetic_energy": "O 85%"}, {"frequency_cm-1": 372, "symmetry": "Au (∥ b)", "relative_intensity": 7, "raman_active": false, "kinetic_energy": "O 67%, Al 25%"}, {"frequency_cm-1": 376, "symmetry": "Bu (⊥ b)", "relative_intensity": 3, "raman_active": false, "kinetic_energy": "O 56%, Al 35%"}, {"frequency_cm-1": 377, "symmetry": "Ag", "relative_intensity": null, "raman_active": true, "kinetic_energy": "Al 55%, O 45%"}, {"frequency_cm-1": 400, "symmetry": "Bg", "relative_intensity": null, "raman_active": true, "kinetic_energy": "Al 69%, O 31%"}, {"frequency_cm-1": 401, "symmetry": "Ag", "relative_intensity": null, "raman_active": true, "kinetic_energy": "O 84%, Al 15%"}, {"frequency_cm-1": 421, "symmetry": "Au (∥ b)", "relative_intensity": 2, "raman_active": false, "kinetic_energy": "O 63%, Al 33%"}, {"frequency_cm-1": 427, "symmetry": "Bg", "relative_intensity": null, "raman_active": true, "kinetic_energy": "O 83%, Al 17%"}, {"frequency_cm-1": 427, "symmetry": "Au (∥ b)", "relative_intensity": 13, "raman_active": false, "kinetic_energy": "O 74%, Al 18%", "motion": "stretches Al–O"}, {"frequency_cm-1": 438, "symmetry": "Ag", "relative_intensity": null, "raman_active": true, "kinetic_energy": "O 79%, Al 21%"}, {"frequency_cm-1": 441, "symmetry": "Bu (⊥ b)", "relative_intensity": 21, "raman_active": false, "kinetic_energy": "O 52%, Al 44%"}, {"frequency_cm-1": 441, "symmetry": "Bg", "relative_intensity": null, "raman_active": true, "kinetic_energy": "O 70%, Al 30%"}, {"frequency_cm-1": 457, "symmetry": "Bu (⊥ b)", "relative_intensity": 3, "raman_active": false, "kinetic_energy": "Al 59%, O 26%"}, {"frequency_cm-1": 471, "symmetry": "Bg", "relative_intensity": null, "raman_active": true, "kinetic_energy": "O 57%, Al 43%", "motion": "stretches Al–O"}, {"frequency_cm-1": 472, "symmetry": "Au (∥ b)", "relative_intensity": 42, "raman_active": false, "kinetic_energy": "O 52%, Al 47%", "motion": "stretches Al–O"}, {"frequency_cm-1": 479, "symmetry": "Ag", "relative_intensity": null, "raman_active": true, "kinetic_energy": "O 81%, Al 19%"}, {"frequency_cm-1": 486, "symmetry": "Bu (⊥ b)", "relative_intensity": 31, "raman_active": false, "kinetic_energy": "O 66%, Al 32%", "motion": "stretches Al–O"}, {"frequency_cm-1": 518, "symmetry": "Ag", "relative_intensity": null, "raman_active": true, "kinetic_energy": "O 76%, Al 23%"}, {"frequency_cm-1": 522, "symmetry": "Bu (⊥ b)", "relative_intensity": 5, "raman_active": false, "kinetic_energy": "O 59%, Al 38%"}, {"frequency_cm-1": 523, "symmetry": "Ag", "relative_intensity": null, "raman_active": true, "kinetic_energy": "O 56%, Al 44%"}, {"frequency_cm-1": 527, "symmetry": "Bg", "relative_intensity": null, "raman_active": true, "kinetic_energy": "Al 62%, O 38%", "motion": "stretches Al–O"}, {"frequency_cm-1": 532, "symmetry": "Au (∥ b)", "relative_intensity": 1, "raman_active": false, "kinetic_energy": "Al 49%, O 48%"}, {"frequency_cm-1": 553, "symmetry": "Bg", "relative_intensity": null, "raman_active": true, "kinetic_energy": "O 69%, Al 31%"}, {"frequency_cm-1": 554, "symmetry": "Au (∥ b)", "relative_intensity": 27, "raman_active": false, "kinetic_energy": "Al 49%, O 42%"}, {"frequency_cm-1": 567, "symmetry": "Ag", "relative_intensity": null, "raman_active": true, "kinetic_energy": "O 77%, Al 23%", "motion": "stretches Al–O"}, {"frequency_cm-1": 576, "symmetry": "Bu (⊥ b)", "relative_intensity": 28, "raman_active": false, "kinetic_energy": "Al 55%, O 44%", "motion": "stretches Al–O"}, {"frequency_cm-1": 583, "symmetry": "Bu (⊥ b)", "relative_intensity": 34, "raman_active": false, "kinetic_energy": "O 41%, Al 39%, Ti 20%"}, {"frequency_cm-1": 591, "symmetry": "Au (∥ b)", "relative_intensity": 12, "raman_active": false, "kinetic_energy": "O 57%, Al 43%", "motion": "stretches Al–O"}, {"frequency_cm-1": 611, "symmetry": "Bu (⊥ b)", "relative_intensity": 100, "raman_active": false, "kinetic_energy": "O 52%, Al 40%", "motion": "stretches Al–O"}, {"frequency_cm-1": 631, "symmetry": "Ag", "relative_intensity": null, "raman_active": true, "kinetic_energy": "Al 53%, O 47%", "motion": "stretches Al–O"}, {"frequency_cm-1": 634, "symmetry": "Bu (⊥ b)", "relative_intensity": 21, "raman_active": false, "kinetic_energy": "Al 51%, O 48%", "motion": "stretches Al–O"}, {"frequency_cm-1": 642, "symmetry": "Bg", "relative_intensity": null, "raman_active": true, "kinetic_energy": "Al 67%, O 33%", "motion": "stretches Al–O"}, {"frequency_cm-1": 666, "symmetry": "Bg", "relative_intensity": null, "raman_active": true, "kinetic_energy": "O 61%, Al 39%", "motion": "stretches Al–O"}, {"frequency_cm-1": 668, "symmetry": "Ag", "relative_intensity": null, "raman_active": true, "kinetic_energy": "O 58%, Al 42%", "motion": "stretches Al–O"}, {"frequency_cm-1": 672, "symmetry": "Ag", "relative_intensity": null, "raman_active": true, "kinetic_energy": "O 83%, Al 17%"}, {"frequency_cm-1": 674, "symmetry": "Bu (⊥ b)", "relative_intensity": 15, "raman_active": false, "kinetic_energy": "O 67%, Al 31%", "motion": "stretches Al–O"}, {"frequency_cm-1": 690, "symmetry": "Bg", "relative_intensity": null, "raman_active": true, "kinetic_energy": "O 76%, Al 24%", "motion": "stretches Al–O"}, {"frequency_cm-1": 699, "symmetry": "Au (∥ b)", "relative_intensity": 10, "raman_active": false, "kinetic_energy": "O 76%, Al 24%", "motion": "stretches Al–O"}, {"frequency_cm-1": 711, "symmetry": "Au (∥ b)", "relative_intensity": 2, "raman_active": false, "kinetic_energy": "O 71%, Al 27%", "motion": "stretches Al–O"}, {"frequency_cm-1": 716, "symmetry": "Ag", "relative_intensity": null, "raman_active": true, "kinetic_energy": "O 65%, Al 35%", "motion": "stretches Al–O"}, {"frequency_cm-1": 728, "symmetry": "Bu (⊥ b)", "relative_intensity": 21, "raman_active": false, "kinetic_energy": "O 63%, Al 34%", "motion": "stretches Al–O"}, {"frequency_cm-1": 729, "symmetry": "Ag", "relative_intensity": null, "raman_active": true, "kinetic_energy": "O 62%, Al 38%", "motion": "stretches Al–O"}, {"frequency_cm-1": 738, "symmetry": "Au (∥ b)", "relative_intensity": 36, "raman_active": false, "kinetic_energy": "O 77%, Al 23%", "motion": "stretches Al–O"}, {"frequency_cm-1": 758, "symmetry": "Bg", "relative_intensity": null, "raman_active": true, "kinetic_energy": "O 78%, Al 22%", "motion": "stretches Al–O"}, {"frequency_cm-1": 762, "symmetry": "Bu (⊥ b)", "relative_intensity": 21, "raman_active": false, "kinetic_energy": "O 81%, Al 19%", "motion": "stretches Al–O"}, {"frequency_cm-1": 822, "symmetry": "Bg", "relative_intensity": null, "raman_active": true, "kinetic_energy": "O 81%, Al 19%", "motion": "stretches Al–O"}, {"frequency_cm-1": 826, "symmetry": "Ag", "relative_intensity": null, "raman_active": true, "kinetic_energy": "O 83%, Al 17%", "motion": "stretches Al–O"}, {"frequency_cm-1": 828, "symmetry": "Au (∥ b)", "relative_intensity": 49, "raman_active": false, "kinetic_energy": "O 72%, Al 27%", "motion": "stretches Al–O"}, {"frequency_cm-1": 839, "symmetry": "Au (∥ b)", "relative_intensity": 0, "raman_active": false, "kinetic_energy": "O 79%, Al 21%", "motion": "stretches Al–O"}, {"frequency_cm-1": 846, "symmetry": "Ag", "relative_intensity": null, "raman_active": true, "kinetic_energy": "O 72%, Al 28%", "motion": "stretches Al–O"}, {"frequency_cm-1": 854, "symmetry": "Bu (⊥ b)", "relative_intensity": 30, "raman_active": false, "kinetic_energy": "O 73%, Al 26%", "motion": "stretches Al–O"}, {"frequency_cm-1": 855, "symmetry": "Bg", "relative_intensity": null, "raman_active": true, "kinetic_energy": "O 74%, Al 26%", "motion": "stretches Al–O"}, {"frequency_cm-1": 890, "symmetry": "Bg", "relative_intensity": null, "raman_active": true, "kinetic_energy": "O 80%, Al 20%", "motion": "stretches Al–O"}, {"frequency_cm-1": 911, "symmetry": "Ag", "relative_intensity": null, "raman_active": true, "kinetic_energy": "O 79%, Al 21%", "motion": "stretches Al–O"}, {"frequency_cm-1": 935, "symmetry": "Bu (⊥ b)", "relative_intensity": 43, "raman_active": false, "kinetic_energy": "O 77%, Al 23%", "motion": "stretches Al–O"}, {"frequency_cm-1": 942, "symmetry": "Au (∥ b)", "relative_intensity": 1, "raman_active": false, "kinetic_energy": "O 76%, Al 23%", "motion": "stretches Al–O"}]}, "ground_state": {"method": "r²SCAN", "program": "dft", "energy_above_hull_meV_per_atom": 9, "magnetic_order": "none"}, "notes_on_the_results": {"notes": ["The Born charges, as means over directions and each element's atoms, are 2.75 for Ba, 2.71 for Al, 4.89 for Ti and −2.01 for O. A line's dipole needn't follow from the mean Born charges, since their principal values run from 2.39 to 3.59 for Al, from 4.10 to 6.15 for Ti and from −3.53 to −1.30 for O."]}, "run_times": {"this_property": ["r²SCAN DFPT Γ-point phonons, permittivity and Born charges with their ground state (34 atoms, 24 k-points, further k-points of its own for the field's response): 2.3 min on 16 vCPUs (Intel Xeon)."]}}